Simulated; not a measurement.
{"material": "Hf0.5Zr0.5O2 with Sr on 3.12% of the cation sites and compensating vacancies on 1.56% of the O sites, as a (111) film at -2% biaxial strain", "series": ["Hf0.5Zr0.5O2 with 1 Sr on cation sites and 1 anion vacancy, in a cell of 32 formula units, as a (111) film: the strain changes", "Fluorite oxides with 1 Sr on cation sites and 1 anion vacancy, in a cell of 32 formula units, as a (111) film at -2% strain: the host changes", "Hf0.5Zr0.5O2 with 1 X on cation sites and 1 anion vacancy, in a cell of 32 formula units, as a (111) film at -2% strain: the element X changes", "Hf0.5Zr0.5O2 with n Sr on cation sites and n anion vacancies, in a cell of 32 formula units, as a (111) film at -2% strain: the number n changes"], "method": "Plane-wave PAW DFT in our DFT code, with static nuclei, in a neutral periodic cell of 32 formula units, Zr16Hf15SrO63. Structures were searched with the learned potential PET-MAD, which also proposed the steps, and relaxed on r²SCAN+rVV10's forces at the k-point (¼, ¼, ¼). Values in r²SCAN, PBEsol and LDA are each relaxed again in that functional, on its own lattice, and HSE06's are single points on the r²SCAN+rVV10 structures. Energies, gaps and charges are taken on four k-points that include Γ, after a search for lower electronic states, which also tries spin in the main method, and in the others if the gap is narrow. A gap is between the last filled and the first empty level there, a defect's included. The smooth cutoff is centred at 570 eV, or 510 eV in HSE06. The film is a bulk cell with no surfaces, whose plane is held at this strain from the same composition's stress-free polar phase (positive is tensile). It can stretch and shear out of that plane. The polar phase's long axis is a, its polar and spacer layers alternate along b, and its polar axis is c. Space groups are those of the pure oxides. The starting state was tested for a plateau by relaxing its atoms further, towards 0.001 eV/Å, and then its cell if they moved, and any fall of over 0.5 meV per formula unit was kept. The reversed states and any minimum on a route weren't tested so. The cations are in one fixed quasi-random arrangement. Coordinations are Hoppe's effective ones, with their weighted bond lengths. The dopants' and vacancies' sites aren't searched again in the reversed state, so it can differ in energy. Uniform reversal is a climbing elastic band on which the rows of anions along c are held in step, as is the ions' net shift along a and b. The atoms are otherwise free. A barrier is its top over the starting state. That top wasn't tested for a second unstable direction, so a lower way may lie beside it. The polarisation is half the charge that a reversal moves along c, by Berry phases. Those phases, and the images' and the reversed state's energies, are at (¼, ¼, ¼). The steepest slope is the field along c at which the band's own path would run downhill throughout. Nothing is relaxed in a field, so it only estimates the intrinsic coercive field. Real films switch by nuclei and moving walls, at lower fields. The free path holds no atoms, and its barrier depends on the cell's size. It was searched with PET-MAD, on which its way between the saddles rests. The other methods have only the saddle that is highest in the main one.", "known_errors": ["The checks against measurements give mean differences, for r²SCAN+rVV10 unless another method is named. Our marks were set beforehand. A value's is in brackets, and changes between compositions or stresses have to be within 50% of their size, with 80% going the right way.", "The polarisation by the tetragonal route, against spontaneous ones inferred from Y-doped HfO2 films: 12% off on 3 values (mark 20%). This met our marks.", "That polarisation, against √3 times the remanent one of (111) HfO2 films with Ce, Y or Zr: 2.1 times as large on 5 values (mark 20%); the changes are 46% off; 2 of 2 go the right way. This missed our marks. A remanent value counts only the part of a film that is polar and switches.", "The steepest slope of a uniform reversal's energy against its polarisation, on the route where it's least, against the coercive fields along c of (111) HfO2 films with Ce, Y or Zr: 7.7 times as large on 5 values (mark 50%). This missed our marks. Films switch by nuclei and moving walls.", "Barriers have no measured values. Other dopants weren't checked, nor the effects of vacancies or strain.", "VASP's r²SCAN+rVV10 differs by 4% on 22 barriers (of 74 meV per formula unit on average).", "In undoped crystals, on 24 barriers (of 106 meV per formula unit on average), the differences from the RPA are 5% for r²SCAN+rVV10, 7% for r²SCAN, 5% for PBEsol, 9% for LDA and 12% for HSE06.", "The free path is searched twice, the second time harder, and the lower sound one is kept. ", "Our DFT code warns that the Berry phases' mesh is coarse, but 2×2×4 k-points changed 15 polarisations by 0.3% at most.", "Another quasi-random arrangement of the dopants changed 48 uniform barriers by 11% on average, and 37 meV per formula unit at most."], "starting_state": {"r²SCAN+rVV10": {"a_b_c_A": [5.215, 5.012, 5.053], "angles_deg": [88.5, 88.6, 88.6], "volume_per_cation_site_A3": 32.99, "by_element": {"Sr": {"coordination": 6.3, "bond_A": 2.425, "bader_charge_e": 1.59}, "Hf": {"coordination": 6.7, "bond_A": 2.114, "bader_charge_e": 2.72}, "Zr": {"coordination": 6.7, "bond_A": 2.13, "bader_charge_e": 2.68}, "O": {"coordination": 3.4, "bond_A": 2.123, "bader_charge_e": -1.35}}, "mean_anion_shifts_from_fluorite_A": {"tetragonal_along_a": 0.343, "polar_along_c": 0.293, "antipolar_along_c": 0.288}}, "gap_eV": {"r²SCAN+rVV10": 4.09, "HSE06": 5.21}}, "uniform_reversal": {"by the tetragonal structure": {"motion": "The threefold oxygens go back through their fluorite sites, and the same layers end polar.", "barrier_meV_per_formula_unit": {"r²SCAN+rVV10": 56.5, "r²SCAN": 52.1, "PBEsol": 51.0, "LDA": 52.0, "HSE06": 46.2}, "polarisation_uC_per_cm2": {"r²SCAN+rVV10": 52.2, "r²SCAN": 50.5, "PBEsol": 52.7, "LDA": 54.4}, "steepest_slope_as_a_field_there_and_back_MV_per_cm": {"r²SCAN+rVV10": [11.9, 6.9], "r²SCAN": [18.6, 8.7], "PBEsol": [16.2, 9.0], "LDA": [9.9, 8.7]}, "reversed_state's_energy_meV_per_formula_unit": {"r²SCAN+rVV10": 42.3, "r²SCAN": 39.9, "PBEsol": 37.6, "LDA": 39.3}, "r²SCAN+rVV10": {"tetragonal_minimum": "a distorted one, in which only 4% of the Hf and Zr that could have eight bonds keep them", "polarisation_normal_to_the_film_uC_per_cm2": 31.1, "anions'_mean_travel_against_the_cations_A": 0.556, "effective_charge_of_an_anion_over_that_travel_e": -1.97, "images": {"charge_switched_uC_per_cm2": [0.0, 7.5, 17.2, 30.0, 39.9, 48.1, 53.1, 55.8, 61.1, 73.0, 85.4, 95.6, 104.4], "energy_meV_per_formula_unit": [0.0, 9.7, 29.7, 39.1, 34.5, 25.4, 19.4, 26.6, 35.8, 47.7, 56.5, 49.3, 42.3], "largest_force_left_eV_per_A": 0.05}}, "top": {"r²SCAN+rVV10": {"a_b_c_A": [5.225, 5.04, 5.074], "angles_deg": [87.9, 88.3, 88.2], "volume_per_cation_site_A3": 33.35, "by_element": {"Sr": {"coordination": 6.6, "bond_A": 2.377, "bader_charge_e": 1.58}, "Hf": {"coordination": 6.3, "bond_A": 2.106, "bader_charge_e": 2.72}, "Zr": {"coordination": 6.5, "bond_A": 2.128, "bader_charge_e": 2.69}, "O": {"coordination": 3.3, "bond_A": 2.12, "bader_charge_e": -1.36}}, "mean_anion_shifts_from_fluorite_A": {"tetragonal_along_a": 0.305, "polar_along_c": -0.157, "antipolar_along_c": -0.137}, "mean_stress_in_the_plane_GPa": -7.5}, "gap_eV": {"r²SCAN+rVV10": 4.11, "HSE06": 5.24}}}, "with the layers changing roles": {"motion": "The spacer layers turn polar as the polar ones turn into spacers. Halfway is the Pbcn structure, or the tetragonal one where the antipolar shift vanishes.", "barrier_meV_per_formula_unit": {"r²SCAN+rVV10": 48.3, "r²SCAN": 42.2, "PBEsol": 43.9, "LDA": 46.0, "HSE06": 38.3}, "polarisation_uC_per_cm2": {"r²SCAN+rVV10": 51.5, "r²SCAN": 49.3, "PBEsol": 51.4, "LDA": 53.5}, "steepest_slope_as_a_field_there_and_back_MV_per_cm": {"r²SCAN+rVV10": [9.3, 5.4], "r²SCAN": [9.9, 4.7], "PBEsol": [8.6, 4.8], "LDA": [8.6, 4.7]}, "reversed_state's_energy_meV_per_formula_unit": {"r²SCAN+rVV10": 31.7, "r²SCAN": 28.3, "PBEsol": 29.9, "LDA": 34.0}, "antipolar_shift_near_halfway_A": {"r²SCAN+rVV10": 0.05, "r²SCAN": 0.06, "PBEsol": 0.04, "LDA": 0.02}, "r²SCAN+rVV10": {"polarisation_normal_to_the_film_uC_per_cm2": 30.7, "anions'_mean_travel_against_the_cations_A": 0.548, "effective_charge_of_an_anion_over_that_travel_e": -1.97, "images": {"charge_switched_uC_per_cm2": [0.0, 10.1, 21.1, 31.9, 42.1, 50.5, 56.6, 60.2, 67.4, 74.0, 80.2, 92.6, 103.0], "energy_meV_per_formula_unit": [0.0, 11.9, 31.4, 38.2, 35.8, 32.1, 31.1, 32.9, 39.9, 46.2, 48.3, 39.8, 31.7], "largest_force_left_eV_per_A": 0.06}}, "top": {"r²SCAN+rVV10": {"a_b_c_A": [5.234, 5.048, 5.091], "angles_deg": [87.7, 88.0, 88.0], "volume_per_cation_site_A3": 33.56, "by_element": {"Sr": {"coordination": 6.5, "bond_A": 2.411, "bader_charge_e": 1.59}, "Hf": {"coordination": 6.3, "bond_A": 2.106, "bader_charge_e": 2.72}, "Zr": {"coordination": 6.3, "bond_A": 2.125, "bader_charge_e": 2.69}, "O": {"coordination": 3.2, "bond_A": 2.12, "bader_charge_e": -1.36}}, "mean_anion_shifts_from_fluorite_A": {"tetragonal_along_a": 0.307, "polar_along_c": -0.127, "antipolar_along_c": 0.141}, "mean_stress_in_the_plane_GPa": -5.9}, "gap_eV": {"r²SCAN+rVV10": 4.2, "HSE06": 5.33}}}, "across the cation planes": {"motion": "The threefold oxygens go on through a plane of cations, by the Pbcm structure. That moves charge the opposite way to the other two routes.", "barrier_meV_per_formula_unit": {"r²SCAN+rVV10": 130.3, "r²SCAN": 142.2, "PBEsol": 131.7, "LDA": 128.1, "HSE06": 156.2}, "polarisation_uC_per_cm2": {"r²SCAN+rVV10": 63.2, "r²SCAN": 64.6, "PBEsol": 63.4, "LDA": 63.2}, "steepest_slope_as_a_field_there_and_back_MV_per_cm": {"r²SCAN+rVV10": [15.9, 18.6], "r²SCAN": [16.7, 19.2], "PBEsol": [16.6, 19.4], "LDA": [16.9, 20.4]}, "reversed_state's_energy_meV_per_formula_unit": {"r²SCAN+rVV10": -0.8, "r²SCAN": -0.1, "PBEsol": -0.3, "LDA": -0.8}, "r²SCAN+rVV10": {"polarisation_normal_to_the_film_uC_per_cm2": 37.7, "anions'_mean_travel_against_the_cations_A": 0.653, "effective_charge_of_an_anion_over_that_travel_e": -2.02, "images": {"charge_switched_uC_per_cm2": [0.0, 7.2, 17.5, 31.4, 47.4, 65.5, 82.9, 98.0, 110.0, 119.3, 126.3], "energy_meV_per_formula_unit": [0.0, 6.3, 30.6, 75.1, 116.6, 130.2, 116.9, 76.6, 31.4, 5.7, -0.8], "largest_force_left_eV_per_A": 0.05}}, "top": {"r²SCAN+rVV10": {"a_b_c_A": [5.226, 4.97, 5.011], "angles_deg": [89.4, 88.9, 88.9], "volume_per_cation_site_A3": 32.53, "by_element": {"Sr": {"coordination": 6.1, "bond_A": 2.445, "bader_charge_e": 1.58}, "Hf": {"coordination": 6.2, "bond_A": 2.109, "bader_charge_e": 2.71}, "Zr": {"coordination": 6.2, "bond_A": 2.12, "bader_charge_e": 2.67}, "O": {"coordination": 3.1, "bond_A": 2.107, "bader_charge_e": -1.35}}, "mean_anion_shifts_from_fluorite_A": {"tetragonal_along_a": 0.367, "polar_along_c": 0.624, "antipolar_along_c": 0.623}, "mean_stress_in_the_plane_GPa": -5.3}, "gap_eV": {"r²SCAN+rVV10": 3.92, "HSE06": 5.01}}}}, "easiest_uniform_route": {"r²SCAN+rVV10": "with the layers changing roles", "r²SCAN": "with the layers changing roles", "PBEsol": "with the layers changing roles", "LDA": "with the layers changing roles", "HSE06": "with the layers changing roles"}, "lowest_free_path_found": {"search": "PET-MAD relaxed 14 paths, towards 3 reversed states. The one that was kept, by its r²SCAN+rVV10 top, began as the route across the cation planes, taken by single rows of oxygen. It has 7 high summits in PET-MAD, of which r²SCAN+rVV10 refined 1.", "barrier_meV_per_formula_unit": {"r²SCAN+rVV10": 29.6, "r²SCAN": 29.2, "PBEsol": 26.9, "LDA": 29.5, "HSE06": 29.6}, "PET-MAD": {"deepest_well_on_the_way_under_both_polar_states_meV_per_formula_unit": 19}, "r²SCAN+rVV10": {"barrier_eV_per_cell": 0.95, "barrier_over_the_lowest_uniform_one": 0.61, "rows_of_oxygen_at_the_top": {"under a fifth of the way": 5, "on their way": 3, "over four fifths of the way": 0}}, "top": {"r²SCAN+rVV10": {"a_b_c_A": [5.192, 5.034, 5.098], "angles_deg": [87.7, 88.4, 88.6], "volume_per_cation_site_A3": 33.27, "by_element": {"Sr": {"coordination": 6.5, "bond_A": 2.434, "bader_charge_e": 1.59}, "Hf": {"coordination": 6.5, "bond_A": 2.114, "bader_charge_e": 2.72}, "Zr": {"coordination": 6.6, "bond_A": 2.133, "bader_charge_e": 2.68}, "O": {"coordination": 3.3, "bond_A": 2.123, "bader_charge_e": -1.35}}, "mean_anion_shifts_from_fluorite_A": {"tetragonal_along_a": 0.332, "polar_along_c": 0.408, "antipolar_along_c": 0.409}, "mean_stress_in_the_plane_GPa": -5.6}, "gap_eV": {"r²SCAN+rVV10": 4.16, "HSE06": 5.27}}}, "changes": {"from": "Hf0.5Zr0.5O2 with Sr on 3.12% of the cation sites and compensating vacancies on 1.56% of the O sites, as a (111) film at 0% biaxial strain", "the barrier to uniform reversal by the tetragonal structure, in meV per formula unit": {"r²SCAN+rVV10": -1.3, "r²SCAN": -5.2, "PBEsol": -3.5, "LDA": 0.3, "HSE06": -7.3, "methods_agree_on_the_sign": "too close to tell"}, "the barrier to uniform reversal with the layers changing roles, in meV per formula unit": {"r²SCAN+rVV10": -10.3, "r²SCAN": -14.6, "PBEsol": -11.7, "HSE06": -16.7, "methods_agree_on_the_sign": "yes"}, "the barrier to uniform reversal across the cation planes, in meV per formula unit": {"r²SCAN+rVV10": -17.0, "r²SCAN": -15.9, "PBEsol": -17.2, "LDA": -20.1, "HSE06": -17.6, "methods_agree_on_the_sign": "yes"}, "the barrier on the lowest free path found, in meV per formula unit": {"r²SCAN+rVV10": -17.7, "r²SCAN": -17.7, "PBEsol": -17.3, "LDA": -10.4, "HSE06": -14.4, "methods_agree_on_the_sign": "yes", "note": "The two paths lead to different reversed states, by different routes, which the methods can rank differently."}, "the polarisation that reverses by the tetragonal structure, in μC/cm²": {"r²SCAN+rVV10": 3.5, "r²SCAN": 3.4, "PBEsol": 3.3, "LDA": 3.2, "methods_agree_on_the_sign": "yes"}, "the polarisation that reverses across the cation planes, in μC/cm²": {"r²SCAN+rVV10": -2.0, "r²SCAN": -1.8, "PBEsol": -1.7, "LDA": -1.9, "methods_agree_on_the_sign": "yes"}}, "r²SCAN+rVV10_structure_at_the_top_with_the_layers_changing_roles": {"cell_A": [[10.464, 0.202, 0.208], [0.151, 10.093, 0.208], [0.151, 0.202, 10.178]], "fractional_positions": {"Sr": "0.9944 0.9898 0.0125", "Hf": "0.0115 0.9974 0.5345; 0.9883 0.2620 0.7811; 0.0098 0.4867 0.5234; 0.9840 0.7620 0.2804; 0.2596 0.2571 0.5284; 0.2606 0.7613 0.5304; 0.4821 0.2515 0.2726; 0.4872 0.2525 0.7691; 0.5089 0.4967 0.0274; 0.5050 0.4893 0.5243; 0.4834 0.7560 0.2767; 0.7444 0.0243 0.7646; 0.7569 0.2616 0.0361; 0.7621 0.2691 0.5344; 0.7523 0.7466 0.0403", "Zr": "0.9836 0.2481 0.2710; 0.0103 0.4969 0.0357; 0.0131 0.7295 0.7529; 0.2328 0.9963 0.2774; 0.2478 0.0032 0.7754; 0.2618 0.2540 0.0345; 0.2399 0.5027 0.2784; 0.2491 0.4959 0.7863; 0.2635 0.7604 0.0333; 0.5146 0.9974 0.0226; 0.5060 0.9943 0.5251; 0.4922 0.7423 0.7626; 0.7433 0.0087 0.2784; 0.7424 0.5036 0.2863; 0.7496 0.5159 0.7855; 0.7614 0.7690 0.5367", "O": "0.1580 0.1185 0.1331; 0.0741 0.1062 0.3758; 0.1698 0.0992 0.6062; 0.0975 0.1160 0.8486; 0.1065 0.3685 0.1575; 0.1455 0.3699 0.4052; 0.1101 0.3624 0.6507; 0.1484 0.3626 0.9029; 0.1688 0.6039 0.1196; 0.0768 0.6094 0.3758; 0.1551 0.6162 0.6362; 0.0946 0.6035 0.8810; 0.1179 0.8531 0.1625; 0.1382 0.8657 0.4075; 0.1172 0.8671 0.6497; 0.1567 0.8573 0.8904; 0.4169 0.1440 0.1233; 0.3251 0.1485 0.3695; 0.4084 0.1392 0.6295; 0.3414 0.1397 0.8800; 0.3563 0.3876 0.1511; 0.3954 0.3855 0.4030; 0.3563 0.3830 0.6503; 0.4032 0.3841 0.9003; 0.4156 0.6427 0.1315; 0.3249 0.6484 0.3755; 0.4062 0.6348 0.6245; 0.3466 0.6355 0.8795; 0.3580 0.8924 0.1481; 0.3899 0.8874 0.4016; 0.3635 0.8801 0.6476; 0.4179 0.8801 0.8961; 0.6599 0.1067 0.1227; 0.5768 0.1073 0.3714; 0.6522 0.1265 0.6202; 0.5915 0.1221 0.8737; 0.6036 0.3598 0.1504; 0.6435 0.3690 0.4058; 0.6089 0.3770 0.6565; 0.6530 0.3870 0.9060; 0.6613 0.5971 0.1280; 0.5765 0.6090 0.3759; 0.6538 0.6272 0.6371; 0.6012 0.6357 0.8931; 0.6009 0.8548 0.1447; 0.6421 0.8675 0.4031; 0.6153 0.8816 0.6600; 0.7041 0.8995 0.9151; 0.8933 0.1469 0.1410; 0.8223 0.1514 0.3825; 0.9087 0.1456 0.6309; 0.8384 0.1506 0.8770; 0.8529 0.3911 0.1524; 0.8950 0.3883 0.4041; 0.8581 0.3936 0.6547; 0.8988 0.3964 0.9042; 0.9141 0.6434 0.1320; 0.8231 0.6525 0.3792; 0.9103 0.6387 0.6200; 0.8499 0.6675 0.8750; 0.8447 0.8735 0.1594; 0.8929 0.8937 0.4096; 0.8705 0.8879 0.6706"}}, "run_times": ["tighter r²SCAN+rVV10 relaxations of the phases in our DFT code, 5 runs (95 atoms): 61 to 75 s each on 8 vCPUs (AMD EPYC 9755, Intel Xeon).", "one route's r²SCAN+rVV10 relaxations and elastic bands in our DFT code, with starts and steps from PET-MAD, 4 runs (95 atoms): 791 to 1,633 s each on 8 vCPUs (AMD EPYC 9755).", "a search for paths with PET-MAD, and its r²SCAN+rVV10 saddles in our DFT code, 2 runs (95 atoms): 1,285 to 2,084 s each on 16 vCPUs (AMD EPYC 9755).", "r²SCAN+rVV10 single points in our DFT code, with a search for lower electronic states and Bader charges (95 atoms): 1,923 s on 8 vCPUs (AMD EPYC 9755).", "the phases, bands and saddle relaxed again in r²SCAN, in our DFT code, with steps from PET-MAD (95 atoms): 1,743 s on 8 vCPUs (AMD EPYC 9755).", "tighter r²SCAN relaxations of the phases in our DFT code (95 atoms): 272 s on 8 vCPUs (AMD EPYC 9755).", "r²SCAN single points in our DFT code, with a search for lower electronic states (95 atoms): 879 s on 8 vCPUs (AMD EPYC 9755).", "the phases, bands and saddle relaxed again in PBEsol, in our DFT code, with steps from PET-MAD (95 atoms): 1,138 s on 8 vCPUs (AMD EPYC 9755).", "tighter PBEsol relaxations of the phases in our DFT code (95 atoms): 177 s on 8 vCPUs (AMD EPYC 9755).", "PBEsol single points in our DFT code, with a search for lower electronic states (95 atoms): 170 s on 8 vCPUs (AMD EPYC 9755).", "the phases, bands and saddle relaxed again in LDA, in our DFT code, with steps from PET-MAD (95 atoms): 2,279 s on 8 vCPUs (AMD EPYC 9755).", "tighter LDA relaxations of the phases in our DFT code (95 atoms): 161 s on 8 vCPUs (AMD EPYC 9755).", "LDA single points in our DFT code, with a search for lower electronic states (95 atoms): 148 s on 8 vCPUs (AMD EPYC 9755).", "HSE06 single points in our DFT code, with a search for lower electronic states (95 atoms): 64 s on one H100.", "r²SCAN+rVV10 single points in our DFT code, with a search for lower electronic states and Berry phases (95 atoms): 2,114 s on 8 vCPUs (AMD EPYC 9755).", "r²SCAN single points in our DFT code, with a search for lower electronic states and Berry phases (95 atoms): 2,719 s on 8 vCPUs (AMD EPYC 9755).", "PBEsol single points in our DFT code, with a search for lower electronic states and Berry phases (95 atoms): 502 s on 8 vCPUs (AMD EPYC 9755).", "LDA single points in our DFT code, with a search for lower electronic states and Berry phases (95 atoms): 466 s on 8 vCPUs (AMD EPYC 9755)."]}